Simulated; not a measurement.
{"formula": "TiMn2", "space_group": "P6_3/mmc", "property": "plasma frequency and Fermi velocity", "method": {"name": "r²SCAN", "program": "The DFT code and BoltzTraP2 26.3.1", "known_error": "In our tests on 28 metals, its plasma frequencies missed the measured ones by 13% in the median and were mostly too high, most of all in the magnets Fe and FeSn, at 1.7 and 2.6 times the measured."}, "notes": ["BoltzTraP2 interpolated the bands from 1904 irreducible k-points. The sums over the Fermi surface are at 300 K, without spin–orbit coupling, averaged over magnetic domains. The plasma frequency is Drude's, unscreened. All electrons are taken to have one mean free path λ, which isn't calculated. Correlations that make electrons heavier are left out.", "These are the figures of the magnetic order that is given, and can change much with that order.", "The remaining notes are on the crystal's structure and ground state.", "r²SCAN can give a metal moments that are too large, or that the real one lacks, and can choose the wrong order."], "caution": "The crystal's structure or ground state is in some doubt; see the notes after the results.", "values": {"plasma_frequency_eV": 2.03, "rms_fermi_velocity_1e5_m_per_s": 1.96, "resistivity_times_mean_free_path_1e-16_ohm_m2": 25.4, "lowest_plasma_frequency_eV": 1.54, "highest_plasma_frequency_eV": 2.75, "resistivity_times_mean_free_path_along_best_axis_1e-16_ohm_m2": 14.1, "resistivity_times_mean_free_path_along_worst_axis_1e-16_ohm_m2": 42.3}, "structure": {"cell": {"a": 4.985, "c": 7.91}, "sites": [["Ti", "4f", "1/3", "2/3", 0.0695], ["Mn", "2a", 0, 0, 0], ["Mn", "6h", 0.8277, 0.6554, 0.25]], "relaxed_in": "r²SCAN", "starting_structure": "a measured one from the Crystallography Open Database"}, "ground_state": {"method": "r²SCAN", "program": "dft", "energy_above_hull_meV_per_atom": 0, "magnetic_order": "antiferromagnetic"}, "notes_on_the_results": {"notes": ["The plasma frequency is 1.54 eV in the ab plane and 2.75 along c, with a root mean square of 2.03.", "The resistivity times λ is 42.3 × 10⁻¹⁶ Ω m² in the ab plane and 14.1 along c, with a harmonic mean of 25.4.", "The remaining notes are on the crystal's structure and ground state.", "Its volume ends 6% larger than in the measured structure from which it began, which is beyond the usual error.", "In its magnetic order, a distortion strains the crystal by up to 1.7% and shifts atoms by up to 0.09 Å, which is averaged out in the structure that is given."]}, "run_times": {"this_property": ["r²SCAN single point with band energies, 21 runs (24 atoms, 280 k-points, spin-polarised): from 51 s (bands at 52 k-points) to 5.7 min (bands at 272 k-points) on 16 vCPUs, summing to 38 min.", "BoltzTraP2, band interpolation and Boltzmann transport, 5 runs (24 atoms): from 7 s (26 bands, 287 irreducible k-points) to 32 s (26 bands, 1,904 irreducible k-points) on 4 vCPUs (AMD EPYC), summing to 63 s.", "Together these used 10 vCPU-hours."]}}